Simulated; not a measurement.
{"formula": "Rb4PbO3", "space_group": "Pbca", "property": "spin–orbit splittings at the band edges", "method": {"name": "r²SCAN with spin–orbit coupling", "program": "dft", "known_error": "In our tests on 11 semiconductors with no atom heavier than tellurium, r²SCAN's split-off energies were typically 5% under the measured ones (in Carrier and Wei, arXiv:cond-mat/0403409), while its gaps are usually too narrow, and its spin splittings have had only one test against measurement (Sakano et al., arXiv:1205.3005)."}, "notes": ["The bands, and so the gap, were made self-consistent with spin–orbit coupling, with no atom moved.", "The crystal has an inversion, which with time reversal keeps every level twofold, so no band's spins are split.", "Coordinates of k are in the reciprocal axes of the conventional cell.", "The remaining notes are on the crystal's structure and ground state.", "The gap in r²SCAN is typically 20 to 30% too narrow, by our tests."], "values": {"r²SCAN_gap_without_the_coupling_eV": 2.65, "r²SCAN_gap_with_the_coupling_eV": 2.65, "valence_top_at": "Γ", "conduction_bottom_at": "near k = (0.27, 0.01, 0.01)", "valence_spin_splitting_meV": 0, "valence_spin_splitting_coefficient_α_eV_Å": 0, "conduction_spin_splitting_meV": 0, "conduction_spin_splitting_coefficient_α_eV_Å": 0}, "structure": {"cell": {"a": 6.802, "b": 11.917, "c": 19.752}, "sites": [["Rb", "8c", 0.0449, 0.1184, 0.2017], ["Rb", "8c", 0.1269, 0.6718, 0.653], ["Rb", "8c", 0.2292, 0.1895, 0.4438], ["Rb", "8c", 0.2483, 0.0569, 0.0353], ["Pb", "8c", 0.1113, 0.5645, 0.8476], ["O", "8c", 0.0373, 0.5987, 0.1574], ["O", "8c", 0.043, 0.1451, 0.5683], ["O", "8c", 0.1225, 0.0152, 0.9005]], "relaxed_in": "r²SCAN", "starting_structure": "a measured one from the Crystallography Open Database"}, "ground_state": {"method": "r²SCAN", "program": "dft", "energy_above_hull_meV_per_atom": 0, "magnetic_order": "none"}, "notes_on_the_results": {"notes": ["Without the coupling, neither edge is a threefold level that lies clear of the other bands, so no split-off energy is given."]}, "run_times": {"this_property": ["r²SCAN+SOC single point with band energies (64 atoms, 6 k-points, with a search for the band edges over many further k-points): 1.8 min on 16 vCPUs (Intel Xeon)."]}}